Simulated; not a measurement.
{"formula": "C7H12Li2O11S", "space_group": "P-1", "property": "band gap under pressure", "method": {"name": "r²SCAN+rVV10, from cells of slightly less and more volume with the shape and atoms relaxed, at 0 K", "program": "dft", "known_error": "In our tests of r²SCAN on nine mostly stiff crystals without moments, the gap's dE/d ln V was on average 1.0 eV from the measured one and its dE/dP 7 meV per GPa, though a soft crystal's error per GPa can be many times that."}, "notes": ["Its molecules, chains or layers are only weakly bound to one another, so the modulus, and any slope per GPa, is rough.", "The remaining notes are on the crystal's structure and ground state.", "The gap in r²SCAN+rVV10 is typically 20 to 30% too narrow, by our tests."], "caution": "Some of these results are doubtful; see the notes after them.", "values": {"gap_slope_with_pressure_meV_per_GPa": null, "gap_slope_with_log_volume_eV": null, "least_direct_gap_slope_with_log_volume_eV": null, "hydrostatic_bulk_modulus_GPa": 25.9}, "structure": {"cell": {"a": 7.455, "b": 7.765, "c": 11.476, "alpha": 100.93, "beta": 92.53, "gamma": 116.62}, "sites": [["Li", "2i", 0.0277, 0.4724, 0.1964], ["Li", "2i", 0.0408, 0.9047, 0.8504], ["H", "2i", 0.0873, 0.267, -0.0122], ["H", "2i", 0.1226, 0.4275, 0.6051], ["H", "2i", 0.2249, 0.6428, 0.9965], ["H", "2i", 0.2762, 0.3861, 0.0902], ["H", "2i", 0.2601, 0.0678, 0.7019], ["H", "2i", 0.3085, 0.5583, 0.8902], ["H", "2i", 0.3583, 0.0908, 1.0111], ["H", "2i", 0.407, 0.0066, 0.89], ["H", "2i", 0.36, 0.5626, 0.4131], ["H", "2i", 0.4328, 0.3262, 0.8874], ["H", "2i", 0.4945, 0.2568, 0.3888], ["H", "2i", 0.4829, 0.419, 0.7771], ["C", "2i", 0.0316, 0.2982, 0.4087], ["C", "2i", 0.1057, 0.8169, 0.4097], ["C", "2i", 0.1131, 0.8555, 0.5351], ["C", "2i", 0.248, 0.963, 0.3599], ["C", "2i", 0.2561, 0.0385, 0.6055], ["C", "2i", 0.3892, 0.1457, 0.4307], ["C", "2i", 0.3918, 0.1847, 0.5547], ["O", "2i", 0.0086, 0.2762, 0.2968], ["O", "2i", 0.0338, 0.3554, 0.6623], ["O", "2i", 0.0434, 0.8994, 0.1548], ["O", "2i", 0.1276, 0.3028, 0.0744], ["O", "2i", 0.1761, 0.4506, 0.4789], ["O", "2i", 0.2391, 0.7231, 0.1656], ["O", "2i", 0.219, 0.6178, 0.91], ["O", "2i", 0.3275, 0.0701, 0.9245], ["O", "2i", 0.4119, 0.0762, 0.1736], ["O", "2i", 0.4715, 0.4503, 0.8627], ["O", "2i", 0.4784, 0.6373, 0.3724], ["S", "2i", 0.2368, 0.9133, 0.2032]], "relaxed_in": "r²SCAN+rVV10", "starting_structure": "a measured one from the Crystallography Open Database"}, "ground_state": {"method": "r²SCAN+rVV10", "program": "dft", "energy_above_hull_meV_per_atom": 97, "band_gap_eV": 2.91, "magnetic_order": "none"}, "notes_on_the_results": {"notes": ["With 2% less and more volume (steps of 0.02 in ln V), and the shape and atoms relaxed, the pressure changes by +0.54 and −0.49 GPa, which is a bulk modulus of 25.9 GPa. Each 1% of volume changes a by 0.49%, b by 0.47% and c by 0.17%, and the angles too.", "The r²SCAN+rVV10 gap changes by −19 meV when squeezed and by −1 meV when stretched. Those make no single slope. The squeezed side alone gives a dE/d ln V of 0.94 eV and the stretched side −0.04, and neither counts as a result.", "The least direct gap changes by −25 meV when squeezed and by −7 meV when stretched. Those make no single slope. The squeezed side alone gives a dE/d ln V of 1.25 eV and the stretched side −0.36, and neither counts as a result.", "The remaining notes are on the crystal's structure and ground state.", "Its volume ends 6% smaller than in the measured structure from which it began. The calculation leaves out thermal and zero-point expansion."]}, "run_times": {"this_property": ["r²SCAN+rVV10 relaxation in a fixed cell, 9 runs (66 atoms, 75 k-points): from 27 s (2 steps) to 3.0 min (8 steps) on 16 vCPUs, summing to 11 min.", "r²SCAN+rVV10 single point with band energies, 3 runs (66 atoms, 18 k-points): from 16 s (bands at 55 k-points) to 83 s (bands at 56 k-points) on 16 vCPUs, summing to 2.1 min.", "Together these used 3.5 vCPU-hours."]}}